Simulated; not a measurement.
{"formula": "CaAu8Al2", "space_group": "C2/m", "property": "Bader charges", "method": {"name": "r²SCAN, with Bader's analysis of the density", "program": "our DFT code", "known_error": "In our tests on over 100 crystals, our DFT code's and VASP's mean charges of an element differed by 0.01 e in the median, and by about 0.3 e at most, in perchlorates, where our DFT code's match a calculation with all the electrons."}, "notes": ["Sites are numbered by element in the order of the structure's list, and are given only where an element's atoms differ by 0.05 e or more.", "A Bader charge is not an oxidation state: in a salt it's usually smaller, and in an alloy it also counts how the atoms share the space.", "Our own script averages the atoms' charges, and gives any maximum of the density on a bond between two like atoms of a non-metal or metalloid to those atoms.", "Electrons between the atoms, as in an electride, count as an atom's unless the density has a maximum there.", "The values leave out spin–orbit coupling."], "values": {"mean_charges_e": {"Ca": 1.47, "Au": -0.66, "Al": 1.89}, "charges_of_unlike_sites_e": {"Au1": -0.45, "Au2": -0.71, "Au3": -0.97, "Au4": -0.5}, "mean_basin_volumes_Å3": {"Ca": 13.2, "Au": 22.0, "Al": 6.8}}, "structure": {"cell": {"a": 14.185, "b": 4.17, "c": 7.682, "beta": 116.83}, "sites": [["Ca", "2a", 0, 0, 0], ["Au", "4i", 0.1003, 0, 0.4742], ["Au", "4i", 0.1862, 0, 0.8945], ["Au", "4i", 0.3303, 0, 0.6922], ["Au", "4i", 0.4603, 0, 0.2699], ["Al", "4i", 0.2792, 0, 0.2912]], "relaxed_in": "r²SCAN", "starting_structure": "a calculated one from the Alexandria database"}, "ground_state": {"method": "r²SCAN", "program": "our DFT code", "energy_above_hull_meV_per_atom": 39, "magnetic_order": "none"}, "run_times": {"this_property": ["Our DFT code, r²SCAN single point with Bader charges (11 atoms, 480 k-points): 19 s on 16 vCPUs (AMD EPYC)."]}}